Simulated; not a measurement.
{"formula": "TaFeNiAl", "space_group": "F-43m", "property": "magnetic moments under pressure", "method": {"name": "r²SCAN, from cells of slightly less and more volume with the shape and atoms relaxed, at 0 K", "program": "dft", "known_error": "In our tests of r²SCAN on three strongly magnetic metals, the net moment's fall with pressure was within 12% of the measured one in two of them, but three times too small in YFe₂, and in 29 crystals whose d ln m/d ln V was 1 or more, another meta-GGA found no magnetic order in half, and typically differed by a factor of two in the rest."}, "notes": ["The values leave out spin–orbit coupling.", "The remaining notes are on the crystal's structure and ground state.", "r²SCAN puts the magnetic metals Cr, Fe and Co too low in energy beside many of their compounds, so one that has been made can seem unstable, most of all where that element is among its competing phases.", "r²SCAN can give a metal moments that are too large, or that the real one lacks, and can choose the wrong order."], "values": {"log_moment_slope_with_log_volume": 0.69, "hydrostatic_bulk_modulus_GPa": 202}, "structure": {"cell": {"a": 5.949}, "sites": [["Ta", "4a", 0, 0, 0], ["Fe", "4c", 0.25, 0.25, 0.25], ["Ni", "4d", 0.75, 0.75, 0.75], ["Al", "4b", 0.5, 0.5, 0.5]], "relaxed_in": "r²SCAN", "starting_structure": "a calculated one from the Open Quantum Materials Database"}, "ground_state": {"method": "r²SCAN", "program": "dft", "energy_above_hull_meV_per_atom": 28, "magnetic_order": "ferromagnetic"}, "notes_on_the_results": {"notes": ["With 2% less and more volume (steps of 0.02 in ln V), and the shape and atoms relaxed, in the same magnetic order, the pressure changes by +4.22 and −3.86 GPa, which is a bulk modulus of 202 GPa.", "The integral of the spin density's size, which is 0.61 μB per atom, changes by −1.23% when squeezed and by +1.54% when stretched, so d ln m/d ln V is 0.69. The net moment changes by −0.001 and +0.001 μB per formula unit."]}, "run_times": {"this_property": ["r²SCAN relaxation in a fixed cell, 3 runs (4 atoms, 16×16×16 k-mesh, spin-polarised, 1 step): 11 to 14 s each on 16 vCPUs (Intel Xeon), summing to 37 s."]}}